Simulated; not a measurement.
{"formula": "CoSb3", "space_group": "Im-3", "property": "the gap in a hybrid whose share of exact exchange follows the crystal's screening", "method": {"name": "a dielectric-dependent hybrid, starting from the crystal as relaxed in r²SCAN", "program": "dft", "run_in": "DD-r²SCANH", "by_quantity": ["band gap: DD-r²SCANH; without spin–orbit coupling, which may invert its bands"], "in_general": "DD-r²SCANH is r²SCAN with a share 1/ε∞ of exact exchange at every range. Elements beyond Ni bring spin–orbit coupling, except beside some lanthanides. Zero-point motion, narrowing wide gaps by up to 1 eV, is omitted. Allowing for both, over 39 solids (Riemelmoser et al., 2026, Nat. Commun. 17, 8323) its mean error was 0.1 eV for gaps under 4.5 eV and 0.4 above. HSE06 rivals it only below 2 eV. The DFT code gives the permittivity and the levels, and our own scripts find the band edges among them.", "caveats": ["If this gap lies between the filled and the empty d levels of Co, a hybrid may overstate it, since in pyrite HSE06 sets such levels over 1 eV farther apart than GW does (Zhang and Jiang, 2021, Front. Chem. 9, 747972).", "This hybrid has no fitted number, but its authors chose r²SCAN as its base by agreement with measured band gaps, and this crystal may have been among those compared."]}, "notes": ["The DFT code calculated the crystal as relaxed in r²SCAN, with no atom moved, in the dielectric-dependent hybrid DD-r²SCANH, which here is r²SCAN with 3.8% exact exchange at every range.", "That share is the inverse of the electronic permittivity, which by perturbation theory in r²SCAN is 26.6.", "If this gap lies between the filled and the empty d levels of Co, a hybrid may overstate it, since in pyrite HSE06 sets such levels over 1 eV farther apart than GW does (Zhang and Jiang, 2021, Front. Chem. 9, 747972)."], "caution": "Some of these results are doubtful; see the notes after them.", "structure": {"cell": {"a": 9.056}, "sites": [["Co", "8c", 0.25, 0.25, 0.25], ["Sb", "24g", 0, 0.1586, 0.334]], "relaxed_in": "r²SCAN", "starting_structure": "a measured one from the Crystallography Open Database"}, "values": {"band_gap_by_DD-r²SCANH_in_eV": null, "excess_of_the_least_direct_gap_over_the_band_gap_by_DD-r²SCANH_in_eV": null, "electronic_permittivity_by_r²SCAN": 26.62}, "notes_on_the_results": {"notes": ["Band gap in DD-r²SCANH, without spin–orbit coupling: 0.58 eV, direct, at Γ.", "The gap with the coupling isn't given. With the coupling, r²SCAN's gap is 0.40 eV, but it may be one between inverted bands, which this hybrid would misjudge. In an ordinary gap the coupling makes about the same change in r²SCAN and in the hybrid, and that couldn't be shown here."], "on_the_method": {"caveats": ["The gap with the coupling isn't given. With the coupling, r²SCAN's gap is 0.40 eV, but it may be one between inverted bands, which this hybrid would misjudge."]}}, "run_times": {"this_calculation": ["r²SCAN DFPT permittivity and Born charges with their ground state (16 atoms, 5×5×5 k-mesh, 10×10×10 k-mesh for the field's response in a reduced basis): 4.2 min on 16 vCPUs (AMD EPYC).", "r²SCAN-based global hybrid single point (16 atoms, 4×4×4 k-mesh): 34 s on 16 vCPUs (AMD EPYC).", "r²SCAN-based global hybrid single point with band energies (16 atoms, 4×4×4 k-mesh, bands at 4 k-points): 1.7 min on 16 vCPUs (AMD EPYC).", "r²SCAN+SOC single point with band energies (16 atoms, 32 k-points, with a search for the band edges over many further k-points): 13 min on 16 vCPUs (AMD EPYC).", "Together these used 5.1 vCPU-hours."]}}